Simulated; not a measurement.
{"formula": "Cu2Ga2TeS3", "space_group": "C2", "property": "relaxed structure and formation energy", "method": {"name": "r²SCAN", "program": "dft", "known_error": "On compounds other than oxides and halides in our tests, it missed measured formation enthalpies by 0.06 eV per atom and volumes by 1.6% on average. Its competing phases and elements may have used one too. Put on one zero, their energies agreed within 0.13 meV per atom in nine of ten, but about one magnetic run in fifty ended in another state."}, "notes": ["A learned potential took the relaxation's first steps, and DFT finished it. No distortion of lower symmetry was looked for, except any that an order of spins or orbitals brings, so the crystal may be unstable against one.", "The values with spin–orbit coupling rest on a further run, with no atom moved. All the others leave it out.", "The hull is built from a list of measured and predicted phases of these elements, in the same method. Most of those were relaxed by a learned potential and then loosely by DFT, which in a few left the potential's cell as it was.", "In our tests the cohesive energies of 22 transition metals missed by 0.4 eV per atom on average, and a compound carries its elements' errors in proportion.", "A label such as S1 counts that element's sites, in the structure's order.", "The formation energy is relative to fcc Cu, α-Ga, trigonal Te and orthorhombic S₈.", "Our list of phases has no other structure of this formula, so none was compared.", "r²SCAN puts Cu's and Ag's filled d levels too high, so such a compound's gap is typically 0.6 to 1.1 eV too narrow, and can close."], "structure": {"cell": {"a": 12.141, "b": 5.484, "c": 5.513, "beta": 116.31}, "sites": [["Cu", "4c", 0.1382, 0, 0.8629], ["Ga", "4c", 0.1301, 0.5417, 0.3961], ["Te", "2a", 0, 0.2593, 0], ["S", "2b", 0, 0.78, 0.5], ["S", "4c", 0.25, 0.2769, 0.746]], "relaxed_in": "r²SCAN", "before_relaxation": {"source": "a calculated one from the Open Quantum Materials Database", "space_group": "C2", "cell": {"a": 12.22, "b": 5.536, "c": 5.547, "beta": 116.4}, "sites": [["Cu", "4c", 0.1369, 0, 0.8633], ["Ga", "4c", 0.1309, 0.5418, 0.3985], ["Te", "2a", 0, 0.2593, 0], ["S", "2b", 0, 0.7815, 0.5], ["S", "4c", 0.2499, 0.2751, 0.7492]]}}, "values": {"formation_energy_eV_per_atom": -0.578, "energy_above_hull_meV_per_atom": 42, "cohesive_energy_eV_per_atom": 3.65, "band_gap_eV": 0.98, "gap_is_direct": true, "least_direct_gap_eV": 0.98, "density_g_per_cm3": 4.95, "volume_Å3_per_atom": 20.57, "magnetic_order": "none", "formation_energy_with_spin_orbit_eV_per_atom": -0.576, "band_gap_with_spin_orbit_eV": 0.96, "least_direct_gap_with_spin_orbit_eV": 0.96, "dimensions_of_bonding": 3, "is_polar": true, "nearest_neighbours_Å": {"Cu–S": 2.3, "Ga–S": 2.31, "Cu–Te": 2.56}, "neighbours": {"Cu": "3 S (1 at 2.30, 1 at 2.31 and 1 at 2.32 Å) and 1 Te at 2.56 Å [CuS₃Te tetrahedron, angles 102 to 116°]", "Ga": "3 S (1 at 2.31, 1 at 2.33 and 1 at 2.34 Å) and 1 Te at 2.57 Å [GaS₃Te tetrahedron, angles 104 to 113°]", "Te": "2 Cu at 2.56 Å and 2 Ga at 2.57 Å", "S1": "2 Cu at 2.30 Å and 2 Ga at 2.31 Å", "S2": "2 Cu at 2.31 and 2.32 Å and 2 Ga at 2.33 and 2.34 Å"}, "shortest_distances_of_other_pairs_Å": {"Cu–Ga": 3.57, "Cu–Cu": 3.68, "Ga–Ga": 3.79}, "lowest_mixture_of_other_formulas": [{"formula": "CuGaS2", "space_group": "I-42d", "share_of_atoms": 0.75, "formation_energy_eV_per_atom": -0.712, "structure_is_from": "the Materials Project"}, {"formula": "CuGaTe2", "space_group": "I-42d", "share_of_atoms": 0.25, "formation_energy_eV_per_atom": -0.345, "structure_is_from": "the Materials Project"}], "energy_above_that_mixture_meV_per_atom": 42}, "notes_on_the_results": {"notes": ["Through its 1 Te and 3 S, Cu shares corners with 4 Cu (Cu–S/Te–Cu 105 to 117°) and 8 Ga. Through its 1 Te and 3 S, Ga shares corners with 8 Cu and 4 Ga (Ga–S/Te–Ga 106 to 111°).", "No moments survive from a start with parallel spins.", "The band gap is direct, at Γ."]}, "run_times": {"relaxation_and_ground_state": ["The learned potential PET-MAD, first guess at the structure, which DFT may not use (8 atoms): 12 s on 4 vCPUs (AMD EPYC).", "r²SCAN single point, 4 runs (8 atoms): from 10 s (75 k-points) to 21 s (256 k-points) on 4 vCPUs (AMD EPYC), summing to 65 s.", "r²SCAN relaxation (8 atoms, 128 k-points, 5 steps): 10 s on 16 vCPUs (AMD EPYC).", "r²SCAN single point with band energies (8 atoms, 128 k-points, bands at 224 k-points): 15 s on 16 vCPUs (AMD EPYC).", "r²SCAN single point with band energies (8 atoms, 128 k-points, bands at 5 k-points): 15 s on 4 vCPUs (AMD EPYC).", "r²SCAN+SOC single point with band energies (8 atoms, 75 k-points, bands at 11 k-points): 10 s on 16 vCPUs (AMD EPYC).", "Together these used 15 vCPU-minutes."]}}